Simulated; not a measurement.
{"formula": "AgAs3O8", "space_group": "C2/m", "property": "band gap under pressure", "method": {"name": "r²SCAN, from cells of slightly less and more volume with the shape and atoms relaxed, at 0 K", "program": "dft", "known_error": "In our tests of r²SCAN on nine mostly stiff crystals without moments, the gap's dE/d ln V was on average 1.0 eV from the measured one and its dE/dP 7 meV per GPa, though a soft crystal's error per GPa can be many times that."}, "notes": ["The remaining notes are on the crystal's structure and ground state.", "r²SCAN puts Cu's and Ag's filled d levels too high, so such a compound's gap is typically 0.8 to 1.5 eV too narrow, and can close."], "caution": "Some of these results are doubtful; see the notes after them.", "values": {"gap_slope_with_pressure_meV_per_GPa": null, "gap_slope_with_log_volume_eV": null, "least_direct_gap_slope_with_log_volume_eV": null, "hydrostatic_bulk_modulus_GPa": 20.0}, "structure": {"cell": {"a": 7.931, "b": 5.252, "c": 7.601, "beta": 88.77}, "sites": [["Ag", "2a", 0, 0, 0], ["As", "2c", 0, 0, 0.5], ["As", "4i", 0.3499, 0, 0.7033], ["O", "4i", 0.2261, 0, 0.5208], ["O", "4i", 0.2708, 0, 0.9022], ["O", "8j", 0.0173, 0.2414, 0.3249]], "relaxed_in": "r²SCAN", "starting_structure": "a calculated one from the Open Quantum Materials Database"}, "ground_state": {"method": "r²SCAN", "program": "dft", "energy_above_hull_meV_per_atom": 39, "band_gap_eV": 1.08, "magnetic_order": "none"}, "notes_on_the_results": {"notes": ["With 2% less and more volume (steps of 0.02 in ln V), and the shape and atoms relaxed, the pressure changes by +0.41 and −0.39 GPa, which is a bulk modulus of 20.0 GPa. Each 1% of volume changes a by 0.25%, b by −0.02% and c by 0.79%, and the angles too.", "The r²SCAN gap changes by −7 meV when squeezed and by +23 meV when stretched. Those make no single slope. The squeezed side alone gives a dE/d ln V of 0.35 eV and the stretched side 1.13, and neither counts as a result.", "The least direct gap changes by −9 meV when squeezed and by +24 meV when stretched. Those make no single slope. The squeezed side alone gives a dE/d ln V of 0.45 eV and the stretched side 1.18, and neither counts as a result."]}, "run_times": {"this_property": ["r²SCAN relaxation in a fixed cell, 9 runs (12 atoms, 256 k-points): from 11 s (2 steps) to 30 s (6 steps) on 16 vCPUs (AMD EPYC), summing to 2.8 min.", "r²SCAN single point with band energies, 3 runs (12 atoms): from 12 s (60 k-points, bands at 42 k-points) to 14 s (64 k-points, bands at 54 k-points) on 4 vCPUs (AMD EPYC), summing to 38 s.", "Together these used 48 vCPU-minutes."]}}